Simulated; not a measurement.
{"formula": "YFe4Zn", "space_group": "F-43m", "property": "plasma frequency and Fermi velocity", "method": {"name": "r²SCAN", "program": "The DFT code and BoltzTraP2 26.3.1", "known_error": "In our tests on 28 metals, its plasma frequencies missed the measured ones by 13% in the median and were mostly too high, most of all in the magnets Fe and FeSn, at 1.7 and 2.6 times the measured."}, "notes": ["BoltzTraP2 interpolated the bands from 195 irreducible k-points. The sums over the Fermi surface are at 300 K, without spin–orbit coupling. The plasma frequency is Drude's, unscreened. All electrons are taken to have one mean free path λ, which isn't calculated. Correlations that make electrons heavier are left out.", "These are the figures of the magnetic order that is given, and can change much with that order.", "The remaining notes are on the crystal's structure and ground state.", "r²SCAN puts the magnetic metals Cr, Fe and Co too low in energy beside many of their compounds, so one that has been made can seem unstable, most of all where that element is among its competing phases.", "r²SCAN can give a metal moments that are too large, or that the real one lacks, and can choose the wrong order."], "structure": {"cell": {"a": 7.095}, "sites": [["Y", "4a", 0, 0, 0], ["Fe", "16e", 0.6247, 0.6247, 0.6247], ["Zn", "4c", 0.25, 0.25, 0.25]], "relaxed_in": "r²SCAN", "starting_structure": "a calculated one from the Alexandria database"}, "values": {"plasma_frequency_eV": 3.42, "rms_fermi_velocity_1e5_m_per_s": 3.6, "resistivity_times_mean_free_path_1e-16_ohm_m2": 19.0, "spin_polarisation_of_current_percent": 66}, "ground_state": {"method": "r²SCAN", "program": "dft", "energy_above_hull_meV_per_atom": 184, "magnetic_order": "ferromagnetic"}, "notes_on_the_results": {"notes": ["The mean plasma frequency is 3.12 eV for the majority spin and 1.41 eV for the minority spin, which add in squares. In these sums the two spins have 0.18 and 0.34 states per eV and atom, with root-mean-square velocities of 5.62 and 1.82 × 10⁵ m/s. With one relaxation time, the current's spin polarisation is 66%, in favour of the majority spin."]}, "run_times": {"this_property": ["r²SCAN single point with band energies, 2 runs (6 atoms, 1,024 k-points, spin-polarised): 23 s (bands at 35 k-points) and 29 s (bands at 84 k-points) on 4 vCPUs (Intel Xeon).", "r²SCAN single point with band energies, 3 runs (6 atoms, 1,024 k-points, spin-polarised): from 16 s (bands at 195 k-points) to 24 s (bands at 320 k-points) on 16 vCPUs (Intel Xeon), summing to 62 s.", "BoltzTraP2, band interpolation and Boltzmann transport, 3 runs (6 atoms): from 12 s (10 bands, 195 irreducible k-points) to 16 s (9 bands, 35 irreducible k-points) on 4 vCPUs (Intel Xeon), summing to 42 s.", "Together these used 23 vCPU-minutes."]}}